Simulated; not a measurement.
{"formula": "Dy2Ir3Ge5", "space_group": "Ibam", "property": "Mössbauer parameters", "of": {"nucleus": "193Ir"}, "method": {"name": "r²SCAN", "program": "our DFT code", "known_error": "These runs use's own PAW data, which differ from the ground state's."}, "notes": ["Spin–orbit coupling is left out, which can move the gradients at and beside Ir. In our tests it moved some heavy elements' by next to nothing, and Bi's in Bi₂Se₃ by over half.", "Where the asymmetry is near 1, the signs and Vzz's axis say little.", "The line was fitted to shifts from −2.26 to +0.26 mm/s, so one outside that range may be further off.", "The remaining notes are on the crystal's structure and ground state.", "Dy is calculated as trivalent, with its 4f electrons held in the core, so their moment and levels are left out. Its PAW file is pslibrary's, regenerated with an added f projector that was set by agreement with VASP.", "The ground state's values with spin–orbit coupling are our DFT code's without it, plus the changes that VASP finds in r²SCAN, since our DFT code can't add it with our PAW files that hold 4f electrons in the core."], "structure": {"cell": {"a": 10.201, "b": 11.693, "c": 5.989}, "sites": [["Dy", "8j", 0.225, 0.3659, 0], ["Ir", "4a", 0, 0, 0.25], ["Ir", "8j", 0.1119, 0.6422, 0], ["Ge", "4b", 0.5, 0, 0.25], ["Ge", "8g", 0, 0.2236, 0.25], ["Ge", "8j", 0.1615, 0.0983, 0]], "relaxed_in": "r²SCAN", "starting_structure": "a calculated one from the Materials Project"}, "values": {"sites": {"Ir1": {"isomer_shift_mm_per_s": -0.76, "quadrupole_splitting_mm_per_s": 2.69, "Vzz_1e21_V_per_m2": 15.5, "asymmetry": 0.89, "Vzz_axis": "along c"}, "Ir2": {"isomer_shift_mm_per_s": 0.37, "quadrupole_splitting_mm_per_s": -1.13, "Vzz_1e21_V_per_m2": -6.91, "asymmetry": 0.6, "Vzz_axis": "at 41° to its shortest bond (to Ge)"}}, "mean_isomer_shift_mm_per_s": -0.01}, "ground_state": {"method": "r²SCAN", "program": "our DFT code", "energy_above_hull_meV_per_atom": 3, "magnetic_order_without_4f_moments": "none"}, "notes_on_the_results": {"notes": ["The parameters are for atoms at rest. Velocities are for the γ ray of 73 keV. The splitting has the sign of eQVzz, for the ground level's tabulated quadrupole moment Q of +751 mb (Stone, IAEA, INDC(NDS)-0833, 2021). A site's number counts its element's sites in the structure's order.", "By Löwdin's projections in our DFT code, Ir1's d orbitals hold 8.07 electrons, and dxy + dx²−y² − (dxz + dyz)/2 − dz² is +0.09, with z along the axis of Vzz; Ir2's d orbitals hold 8.10 electrons, and dxy + dx²−y² − (dxz + dyz)/2 − dz² is +0.06, with z along the axis of Vzz. These counts move charge from anions to cations, so they compare only between sites with like neighbours, and to about 0.03 electron. A positive imbalance makes Vzz more positive, but uneven p orbitals, which aren't counted, often outweigh it.", "The isomer shift is against Ir metal, from the density at the nucleus by a straight line that is fitted to the measured shifts of 7 sites. So few sites make the known error itself unsure, and five of them are complex ions, which we calculated in salts of our own choice. Any hyperfine field from the 4f moments of Dy is left out."]}, "run_times": {"this_property": ["Our DFT code, r²SCAN single point with electric field gradients (20 atoms, 576 k-points): 3.0 min on 4 vCPUs (Intel Xeon).", "Our DFT code, r²SCAN single point with electric field gradients on a coarser k-mesh as a check (20 atoms, 288 k-points): 2.9 min on 4 vCPUs (Intel Xeon).", "Our DFT code, r²SCAN single point (20 atoms, 288 k-points): 31 s on 16 vCPUs (AMD EPYC).", "Together these used 32 vCPU-minutes."]}}